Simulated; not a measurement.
{"material": "amorphous As₁₁Se₄₈Te₃₀S₁₁", "family": "infrared chalcogenide glasses", "design": {"base": "Se", "second": "Te", "second_percent": 30, "third": "S", "third_percent": 11, "fourth": "As", "fourth_percent": 11}, "nominal_atomic_percent": {"As": 11.0, "S": 11.0, "Se": 48.0, "Te": 30.0}, "method": "One cell of this glass, which learned potentials quenched from the melt and DFT then relaxed. One cell's values scatter about the glass's. The melts were cooled under a load, which was chosen to bring six trial glasses near their measured densities. So fast a quench leaves more disorder than a real glass has, and the composition may really crystallise or unmix. VASP then calculated the cells in r²SCAN+rVV10 at one k-point, without spin. A cell counts as relaxed if no force is over 0.15 eV/Å. A learned potential proposes how the ions follow a strain or a field, and directions in which it slides are pinned. That can leave one cell's modulus a fifth too high. The moduli are Voigt's averages, an upper bound. Neighbours are counted within 0.4 Å of the sum of their covalent radii but not across four-membered rings, and their means are over the atoms. The mean bond length averages each kind of bond's median. The formation energy is from the elements' crystals and molecules, whose runs had their own cutoff and k-meshes, with no correction. The electrons' responses are plain r²SCAN's. The spectrum is of independent electrons on a finer mesh, with the empty bands raised by HSE06's shift. Tauc's line is fitted where α is 100,000 to 400,000 per cm. The index is at 1550 nm, from that spectrum alone. The index leaves out the defects' absorption, below the Tauc gap or under 0.25 eV in r²SCAN. A nearly gapless cell's index can be a fifth from the others'.", "check_against_measurements": {"summary": "Against measurements on chalcogenide films and glasses, this method's mean error, and its root-mean-square error in a change, were: density 3% low and 4% (32 cases, and 1 with no value); Young's modulus 14% low and 20% (32 cases); index 7% high and 11% (18 cases); dielectric constant κ 4% high and 24% (8 cases, and 2 with no value); Tauc gap 22% low and 29% (27 cases). Over amorphous materials of all sorts, they were 1% high and 2% for 50 bond lengths, and 1% high and 13% for 53 coordination numbers. Between like materials the Tauc gap did no better than predicting no change. There were too few cases to judge dielectric constant κ. No formation energy or thermal conductivity was compared.", "properties": {"density": {"bar": "met", "least_change_taken_as_resolved": "10%"}, "Young's modulus": {"bar": "missed, with an error in a change of 20%, against a bar of 13% and 44% for predicting no change", "least_change_taken_as_resolved": "22%"}, "refractive index": {"bar": "missed, with an error in a change of 11%, against a bar of 3.5% and 22% for predicting no change", "least_change_taken_as_resolved": "13%"}, "mean bond length": {"bar": "missed, with an error in a change of 2.7% among films, against a bar of 2% and 22% for predicting no change", "least_change_taken_as_resolved": "4%"}, "mean coordination number": {"bar": "missed, with an error in a change of 13% (15% among films), against a bar of 10% and 69% for predicting no change", "least_change_taken_as_resolved": "17%"}}, "failed": {"Tauc gap, between like materials": "an error in a change of 29%, against a bar of 9% and 24% for predicting no change"}}, "atoms_in_the_cell": {"As": 12, "S": 11, "Se": 49, "Te": 31}, "density_g_per_cm3": 4.707, "youngs_modulus_gpa": 14.364, "mean_coordination": 2.233, "mean_bond_length_angstrom": 2.51, "formation_energy_ev_per_atom": 0.072, "bulk_modulus_gpa": 12.446, "shear_modulus_gpa": 5.492, "failures": [], "structure_from_the_learned_potential": {"cubic_cell_side_angstrom": 14.799, "positions_angstrom": {"As": [[1.399, 1.441, 14.185], [4.41, 2.157, 14.375], [2.862, 0.633, 5.024], [5.762, 11.12, 5.913], [0.64, 13.277, 1.624], [10.349, 12.087, 9.15], [5.659, 8.294, 7.897], [4.529, 6.494, 11.291], [2.843, 12.175, 4.044], [13.024, 8.937, 14.064], [8.053, 3.971, 6.967], [11.688, 12.423, 12.23]], "S": [[1.302, 10.965, 5.182], [10.991, 9.368, 2.024], [8.751, 1.916, 7.563], [10.591, 14.757, 14.386], [13.593, 14.272, 8.565], [10.201, 13.561, 10.877], [4.59, 10.612, 4.041], [11.619, 8.171, 3.551], [6.265, 2.203, 0.871], [3.71, 13.459, 5.759], [4.606, 0.271, 13.116]], "Se": [[4.145, 3.88, 4.816], [13.584, 2.132, 4.089], [10.391, 12.527, 14.296], [10.31, 13.801, 7.416], [14.432, 14.752, 14.692], [7.577, 13.409, 1.07], [0.513, 3.562, 0.244], [8.105, 11.276, 8.918], [10.54, 9.971, 6.573], [1.951, 1.515, 7.044], [0.886, 7.741, 7.062], [4.609, 12.372, 9.394], [13.137, 4.525, 12.354], [10.335, 4.665, 7.537], [1.791, 13.117, 11.912], [11.812, 0.521, 1.316], [0.662, 5.407, 3.87], [0.787, 3.163, 4.797], [4.087, 5.471, 13.384], [2.276, 9.764, 1.65], [8.18, 1.973, 9.718], [5.595, 8.664, 11.749], [4.55, 6.583, 6.556], [12.073, 5.127, 1.985], [14.32, 11.044, 14.024], [10.415, 6.757, 6.558], [5.049, 1.746, 4.941], [14.299, 7.331, 0.611], [7.466, 12.637, 4.929], [8.437, 5.68, 3.93], [9.966, 2.534, 11.131], [10.602, 7.143, 13.616], [11.139, 10.176, 11.627], [0.003, 1.703, 10.73], [8.193, 3.411, 4.624], [14.052, 8.207, 12.022], [2.997, 1.028, 1.176], [7.107, 6.632, 8.824], [9.864, 4.876, 11.789], [6.92, 8.995, 5.927], [13.61, 5.884, 5.35], [4.964, 3.58, 8.741], [0.072, 14.034, 3.748], [5.567, 1.071, 11.307], [0.747, 13.357, 8.257], [13.598, 11.761, 1.366], [10.626, 8.399, 8.287], [2.449, 7.44, 10.509], [12.486, 13.444, 6.709]], "Te": [[0.845, 4.975, 12.957], [11.38, 12.554, 3.921], [3.459, 4.538, 2.422], [9.273, 10.795, 3.063], [9.391, 9.325, 13.492], [10.149, 3.717, 0.96], [0.867, 11.383, 9.948], [6.477, 11.37, 14.552], [0.282, 8.443, 2.734], [3.067, 5.268, 8.211], [3.33, 7.737, 0.231], [12.712, 9.637, 5.2], [13.321, 5.258, 9.95], [2.723, 9.0, 5.677], [6.166, 13.847, 3.059], [3.866, 11.859, 0.336], [8.027, 5.533, 1.39], [13.436, 2.711, 8.813], [7.283, 9.064, 1.119], [7.874, 2.308, 13.856], [2.076, 3.082, 10.961], [7.462, 4.965, 12.756], [14.187, 9.388, 8.288], [1.662, 9.136, 12.347], [5.011, 6.866, 2.291], [3.94, 11.859, 11.934], [11.922, 4.202, 4.338], [3.805, 1.255, 9.008], [10.257, 0.259, 3.378], [7.896, 7.812, 11.04], [6.856, 13.344, 10.012]]}}, "structure_relaxed_by_dft": {"cubic_cell_side_angstrom": 14.74, "positions_angstrom": {"As": [[1.43, 1.481, 14.314], [4.393, 1.912, 14.318], [2.782, 0.659, 5.032], [5.666, 11.003, 5.904], [0.772, 13.251, 1.628], [10.12, 12.394, 9.104], [5.383, 8.141, 7.919], [4.518, 6.211, 11.54], [2.896, 12.192, 3.945], [12.99, 8.984, 13.736], [7.913, 3.744, 6.573], [11.475, 12.579, 12.06]], "S": [[1.132, 11.078, 4.984], [11.089, 9.285, 2.172], [8.22, 1.549, 6.998], [10.66, 14.731, 14.477], [13.707, 14.137, 8.637], [9.605, 13.465, 11.018], [4.528, 10.543, 4.004], [11.67, 8.063, 3.691], [6.298, 2.277, 0.821], [3.726, 13.411, 5.696], [4.959, 0.203, 12.951]], "Se": [[4.59, 3.922, 5.062], [13.929, 2.453, 3.913], [10.479, 12.493, 14.269], [10.591, 14.209, 7.542], [14.479, 14.58, 14.537], [7.794, 13.399, 1.234], [0.437, 3.529, 0.477], [7.956, 11.532, 8.477], [10.205, 9.709, 6.791], [1.786, 1.326, 7.079], [0.729, 7.953, 7.347], [4.304, 11.434, 9.008], [12.777, 4.478, 12.429], [10.15, 4.344, 7.358], [2.377, 13.057, 11.759], [11.938, 0.418, 1.489], [1.293, 5.593, 3.941], [0.951, 3.479, 5.008], [3.629, 5.371, 13.601], [2.497, 10.153, 1.534], [7.637, 1.518, 9.149], [5.79, 8.024, 12.51], [4.059, 6.566, 6.592], [12.201, 5.323, 1.841], [14.54, 11.211, 13.787], [9.94, 6.543, 6.612], [5.037, 1.645, 4.94], [14.288, 7.73, 0.696], [7.475, 12.472, 5.04], [8.45, 5.675, 3.728], [9.495, 2.142, 10.547], [11.011, 7.194, 13.31], [11.215, 10.278, 11.399], [14.575, 1.799, 10.754], [8.321, 3.347, 4.233], [14.213, 8.093, 11.857], [3.0, 0.891, 1.326], [6.754, 6.441, 8.897], [9.375, 4.432, 10.939], [6.714, 8.8, 5.983], [13.572, 5.986, 5.477], [4.812, 3.46, 8.59], [0.085, 14.04, 3.646], [5.414, 1.7, 11.374], [0.976, 13.357, 8.408], [13.676, 11.488, 1.177], [10.351, 8.066, 8.452], [2.67, 7.45, 10.485], [12.581, 13.193, 6.872]], "Te": [[0.554, 4.965, 13.085], [11.353, 12.381, 4.128], [3.57, 4.696, 2.808], [9.302, 10.647, 3.173], [9.541, 9.254, 13.25], [10.407, 3.763, 0.877], [0.616, 11.513, 10.28], [6.849, 11.393, 14.544], [0.16, 9.354, 2.589], [2.852, 5.159, 8.388], [3.231, 7.701, 0.395], [12.461, 9.527, 5.52], [12.971, 5.322, 10.055], [2.418, 9.07, 5.672], [6.275, 13.751, 3.163], [4.185, 11.842, 0.076], [8.244, 5.546, 1.137], [13.4, 2.86, 8.774], [7.451, 8.865, 1.034], [7.931, 2.237, 13.822], [1.948, 3.119, 11.184], [7.537, 4.848, 12.753], [13.958, 9.635, 8.432], [1.825, 9.252, 12.22], [5.227, 7.075, 2.208], [4.198, 11.325, 11.666], [12.104, 4.433, 4.264], [3.605, 1.263, 9.249], [10.43, 0.214, 3.559], [7.805, 7.887, 10.786], [6.076, 13.236, 9.029]]}}, "run_times": ["melt and quench on a learned NEP in LAMMPS, and an anneal on PET-MAD-S 1.6, 6 runs (97 to 103 atoms): 821 to 1,301 s each on 4 vCPUs (AMD EPYC).", "r²SCAN+rVV10 relaxation in VASP, 6 runs (97 to 103 atoms): 1,192 to 4,380 s each on 16 vCPUs (AMD EPYC).", "r²SCAN response to a field in VASP, 3 runs (97 to 103 atoms): 2,288 to 3,682 s each on 16 vCPUs (AMD EPYC).", "r²SCAN+rVV10 force constants in VASP, 3 runs (97 to 103 atoms): 633 to 1,015 s each on 16 vCPUs (AMD EPYC).", "r²SCAN+rVV10 elastic constants in VASP, 6 runs (97 to 103 atoms): 1,367 to 2,175 s each on 16 vCPUs (AMD EPYC).", "HSE06 levels in VASP, 4 runs (97 to 103 atoms): 173 to 255 s each on 16 vCPUs (AMD EPYC, Intel Xeon).", "r²SCAN optical spectrum in VASP, 4 runs (97 to 103 atoms): 463 to 1,056 s each on 16 vCPUs (AMD EPYC, Intel Xeon).", "r²SCAN response to a field in VASP, with no result: 150 s on 16 vCPUs (AMD EPYC)."]}